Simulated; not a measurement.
{"step": "AlI3* → AlI2* + I*", "face": "IrAl(110)", "about": "Part of a network of reactions for the thermal atomic layer deposition of IrAl on itself. The slab was cut from the crystal at rev-vdW-DF2's lattice (a = 3.006 Å), and is 6.5 Å thick, with its lowest 50% of atoms held and Al and Ir outermost. In rev-vdW-DF2 it had the lowest surface energy, by only 1 to 3%, of 8 endings of 5 low-index faces that aren't polar, each in its smallest cell, at chemical potentials midway between those of the film's equilibria with its two neighbouring solids. In rev-vdW-DF2's tests of this slab with Cl, CO and an adatom, a finer k-mesh than the energies' moved an energy of adsorption by up to 0.04 eV (2.2%), a wider cell (where the site was the same) by 0.02 eV (1.0%), and more held layers by 0.08 eV (4.1%), where the percentages are of those energies' mean size.", "method": "Plane-wave PAW DFT in our DFT code. rev-vdW-DF2 made the structures and vibrations, from starts that learned potentials proposed, and r²SCAN+rVV10, optB88-vdW and RPBE are single points on those structures. optB88-vdW is close kin to rev-vdW-DF2, so their agreement shows little, and RPBE has no dispersion, so it binds large fragments too weakly. A star marks what is adsorbed. Each fragment is alone in its cell on a clean face, where a film that grows is crowded and rough. Energies are electronic, with no zero-point energy unless they say so. The slab is Al32Ir32, with its lowest 32 atoms held, in a cell of 1.02 nm² by 25 Å, with a dipole correction. Its k-mesh is 2×2 shifted for structures and 3×3 for energies, which are extrapolated from a Gaussian smearing of 0.2 eV. Each energy had a search for lower electronic states. rev-vdW-DF2's also tested for a magnet, and the other methods have spin only where it found one. Wavenumbers are with the slab held still, so by the reduced mass the stretch of a bond to one of its atoms is too low, by up to about half where that atom is much the lighter. Reactants and products are each at their lowest found, and apart, from runs that aren't among those timed here. For a metal complex that any cycle doses, a whole silane, H2, O2, O3 and N2O, that is only among the forms in which it lands from the gas. Free molecules and solids were relaxed in rev-vdW-DF2 too, in cells and meshes of their own, and each method has one cutoff for them and the slab. Atoms count as bonded within 1.22 times the sum of their covalent radii plus 0.1 Å, and hollows of different stacking aren't told apart.", "search": "The learned potential PET-MAD began 18 scans and 40 guesses with the bonds half made, and refined the lowest, which it also tried at 24 other places. Another learned potential climbed from 32 copies of the lowest tops. DFT tried 2 of the lowest paths, and a lower one may exist. Moves between sites and conformers are taken to be faster than the step. One calculator jumped between all these structures, which is the likely cause of any warning on its trajectory's energy.", "known_errors": ["Against 15 barriers of small molecules on Ru, Rh, Ir and NiAl, derived from measurements (three are those of functionals that match molecular beams, one of them RPBE), the mean absolute error was 0.41 eV (46% of the mean size) in rev-vdW-DF2, 0.50 (55%) in r²SCAN+rVV10, 0.35 (39%) in optB88-vdW and 0.16 (18%) in RPBE. On average rev-vdW-DF2 put the 7 from the gas 0.56 eV (77%) too low, the 5 splittings on the surface 0.29 eV (31%) too low and the 3 recombinations 0.28 eV (22%) too high. In rev-vdW-DF2, 29 differences between them of over 0.2 eV (0.87 on average) were 58% off, and 86% had the right sign. So rev-vdW-DF2 missed our pass mark (0.2 eV and 25%, with differences under 50% off and 85% right in sign). RPBE met it. Trends between faces are barely tested. No measured case had a halogen, a precursor or a large ligand, or was on Mo or a silicide.", "In all 26 whole reactions that were checked against tabulated enthalpies (of metal halides, carbonyls and RuO₄), all four methods put the way from the gaseous precursor to the film too far uphill, by a mean 1.6 to 1.9 eV a molecule (47% to 57% of the mean size). Their spread doesn't show this error, and how it's shared among the steps is unknown.", "A random 162 steps were searched again on PET-MAD alone, about three times as hard and from another seed. In rev-vdW-DF2 its top was over 0.1 eV lower (about 14% of a typical barrier) in 24, and that much higher in 11. Only 10 of the lower ones were converged saddles that lead to the products, and those were at most 0.5 eV lower.", "As a test of the program alone, VASP made r²SCAN+rVV10 single points on the same structures for 1099 steps of smaller fragments without spin. Its barriers differed from our DFT code's by a mean 0.004 eV (0.6% of their mean size), and by at most 0.03."], "outcome": "The top is a saddle that was converged on DFT's forces, with a negative curvature along its mode. DFT relaxations from its two sides gave the structures before and after it. Those could stop at 0.05 eV/Å, so either may be a shelf and no true minimum.", "top_above_the_reactants_eV": {"rev-vdW-DF2": 0.03, "r²SCAN+rVV10": 0.01, "optB88-vdW": 0.05, "RPBE": 0.06, "range": "0.05 eV, of values near zero (0.04 eV without RPBE)"}, "top_above_the_free_molecule_eV": {"rev-vdW-DF2": -3.23, "r²SCAN+rVV10": -3.59, "optB88-vdW": -3.14, "RPBE": -1.91, "range": "1.68 eV, 57% of their mean size (0.45 eV without RPBE)", "signs": "agree"}, "reaction_energy_eV": {"rev-vdW-DF2": -0.03, "r²SCAN+rVV10": -0.07, "optB88-vdW": 0.04, "RPBE": -0.06, "range": "0.11 eV, of values near zero (0.11 eV without RPBE)", "signs": "differ"}, "rates": {"about": "By transition-state theory, at kT/h over the highest in free energy of the top and the two sides, with no tunnelling, diffusion or count of equivalent paths. Where two fragments meet, a constant is per site, and is to be multiplied by both coverages. The adsorbate's atoms vibrate harmonically on a rigid slab, with imaginary modes and those under 50 cm⁻¹ raised to that, which understates the entropy of what is loosely bound.", "°C": [200, 300, 400], "forward": {"rev-vdW-DF2_zero_point_change_to_the_top_eV": 0.0, "rev-vdW-DF2_prefactor_over_the_top_at_300_°C_per_s": "2.1e+12", "log10_rate_constant_per_s": {"rev-vdW-DF2": [12.1, 12.1, 12.1], "r²SCAN+rVV10": [12.3, 12.3, 12.3], "optB88-vdW": [11.8, 11.9, 12.0], "RPBE": [11.7, 11.9, 11.9], "range": [0.6, 0.4, 0.4], "range_without_RPBE": [0.5, 0.4, 0.3]}}, "backward": {"rev-vdW-DF2_zero_point_change_to_the_top_eV": 0.0, "rev-vdW-DF2_prefactor_over_the_top_at_300_°C_per_s": "1.6e+12", "log10_rate_constant_per_s": {"rev-vdW-DF2": [11.6, 11.7, 11.8], "r²SCAN+rVV10": [11.4, 11.5, 11.6], "optB88-vdW": [12.1, 12.1, 12.1], "RPBE": [10.9, 11.1, 11.3], "range": [1.2, 1.0, 0.8], "range_without_RPBE": [0.7, 0.6, 0.5]}}, "from_the_gas": {"about": "Of an ideal gas that is trapped at every collision, and then either leaves or takes this step, on 15 sites a nm².", "collisions_per_site_and_s_at_10_Pa": [4000.0, 3600.0, 3400.0], "log10_chance_per_collision": {"rev-vdW-DF2": [0.0, 0.0, 0.0], "r²SCAN+rVV10": [0.0, 0.0, 0.0], "optB88-vdW": [0.0, 0.0, 0.0], "RPBE": [0.0, 0.0, 0.0], "range": [0.0, 0.0, 0.0], "range_without_RPBE": [0.0, 0.0, 0.0]}}}, "in_rev-vdW-DF2": {"apart": {"AlI3*": "Al to 1 Al and 1 Ir; I to 1 Ir; I to 1 Al and 1 Ir", "AlI2*": "Al to 2 Al and 1 Ir; I to 1 Ir", "I*": "I to 1 Al and 2 Ir"}, "along_the_path": {"before": {"eV_against_the_top_on_the_structures_mesh": -0.04, "parting_Al1–I4_Å": 2.96, "bonded": "Al to 1 Al and 1 Ir; I to 1 Ir; I to 1 Al and 1 Ir"}, "top": {"eV_against_the_top_on_the_structures_mesh": 0.0, "parting_Al1–I4_Å": 3.28, "bonded": "Al to 1 Al and 1 Ir; I to 1 Ir; I to 1 Al and 1 Ir"}, "after": {"eV_against_the_top_on_the_structures_mesh": -0.06, "parting_Al1–I4_Å": 3.77, "bonded": "Al to 1 Ir; I to 1 Ir; I to 1 Al and 2 Ir"}}, "at_the_top": {"bonds_to_the_slab_Å": {"Al1–Ir(s)": [2.38], "Al1–Al(s)": [3.13], "I2–Ir(s)": [2.78], "I4–Ir(s)": [2.76], "I4–Al(s)": [2.9]}, "own_bonds_Å": {"Al1–I2": 2.71, "Al1–I3": 2.5}, "bader_charge_e": 0.41, "bader_charges_e": {"Al1": 1.86, "I2": -0.44, "I3": -0.7, "I4": -0.32}, "work_function_eV": {"clean": 5.22, "with_it": 5.13}, "d_band_centre_of_the_bonded_atoms_when_clean_eV": -1.69, "largest_move_of_a_slab_atom_Å": 0.16, "wavenumbers_cm-1": "23i 21 26 38 54 63 94 101 111 125 251 422", "structure_Å": "Al1 0.00 0.00 2.16; I2 1.20 2.38 2.63; I3 -0.86 -0.95 4.31; I4 2.98 -1.36 2.29; Al(s) 2.11 -0.08 -0.16; Ir(s) -0.48 -0.11 -0.17; Ir(s) 1.28 2.38 -0.15; Ir(s) 3.07 -2.54 -0.20"}}, "doubts": ["Some of these results are doubtful; see the notes after them."], "notes_on_the_results": {"doubts": ["On PET-MAD the molecule broke as it landed in 61 of 112 tries, so it probably also has a faster way to split than this one."]}, "run_times": ["a search for a fragment's poses with the learned potential PET-MAD (68 atoms): 512 s on 16 vCPUs (AMD EPYC).", "a search for a step's saddles with the learned potential PET-MAD (68 atoms): 450 s on 16 vCPUs (Intel Xeon).", "rev-vdW-DF2 search for a saddle and its ends in our DFT code, with the learned potential PET-MAD choosing the steps (68 atoms): 290 s on 16 vCPUs (AMD EPYC).", "rev-vdW-DF2 relaxation of a slab in our DFT code (64 atoms): 18 s on 16 vCPUs (AMD EPYC).", "rev-vdW-DF2 single point on a slab in our DFT code, with a search for lower electronic states, 3 runs (64 to 68 atoms): 13 to 195 s each on 16 vCPUs (AMD EPYC).", "r²SCAN+rVV10 single point on a slab in our DFT code, with a search for lower electronic states, 2 runs (64 to 68 atoms): 79 to 133 s each on 16 vCPUs (AMD EPYC).", "optB88-vdW single point on a slab in our DFT code, with a search for lower electronic states, 2 runs (64 to 68 atoms): 30 to 52 s each on 16 vCPUs (AMD EPYC, Intel Xeon).", "RPBE single point on a slab in our DFT code, with a search for lower electronic states, 2 runs (64 to 68 atoms): 19 to 28 s each on 16 vCPUs (AMD EPYC).", "searches for saddles and their ends with a learned potential, and not DFT (68 atoms): 7 s on one shared H100.", "rev-vdW-DF2 force constants of an adsorbate by finite differences in our DFT code (68 atoms): 222 s on 16 vCPUs (AMD EPYC)."]}